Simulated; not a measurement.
{"formula": "Cu2V6O15", "space_group": "P-1", "property": "surface energy and work function", "of": {"face": "(2 -1 0)", "termination": "Cu, with V6O15 at 0.31 Å beneath it as cut"}, "method": {"name": "r²SCAN on a slab", "program": "dft", "known_error": "In our r²SCAN tests on four faces of Fe and Ni, work functions were 0.25 to 1.0 eV too low, and Fe's mean surface energy matched measurement; other magnets' are untested."}, "notes": ["The slab was started in the crystal's magnetic order, and no other was tried at the face.", "The surface stress is rough: in our test on one face of a metal, it went from 0.8 to 1.9 N/m with the mesh and the thickness.", "The moments are sizes, for each element's outermost atoms, however deep those lie. Each is within a sphere whose radius is about 0.4 of its atom's shortest bond, so a change in that bond at the face changes the value by that alone.", "The cut breaks 8.2 V–O (1.88 to 1.89 Å) and 2.7 Cu–O (2.05 to 2.51 Å) bonds per nm², for the two new faces together.", "The slab's atoms weren't shaken in DFT, so any distortion that orders the orbitals at the face may have been missed. In our tests with a U on six faces whose ions have a choice of orbitals, shaking lowered two surface energies, by 12 and 23%.", "The slab is bare and stoichiometric. A learned potential (PET-OMat) chose its cut and starting positions, from which r²SCAN relaxed it, with its middle held. A reconstruction may have been missed, and no other thickness was tried.", "The remaining notes are on the crystal's structure and ground state.", "Without a U, r²SCAN can turn an insulating oxide or halide with moments into a metal.", "r²SCAN can give a metal moments that are too large, or that the real one lacks, and can choose the wrong order."], "caution": "Some of these results are doubtful; see the notes after them.", "structure": {"cell": {"a": 3.625, "b": 7.807, "c": 10.036, "alpha": 105.36, "beta": 90.42, "gamma": 103.27}, "sites": [["Cu", "2i", 0.4538, 0.0646, 0.3506], ["V", "2i", 0.1159, 0.2259, 0.1173], ["V", "2i", 0.2865, 0.5767, 0.4083], ["V", "2i", 0.3337, 0.664, 0.0935], ["O", "1a", 0, 0, 0], ["O", "2i", 0.1108, 0.1933, 0.2734], ["O", "2i", 0.188, 0.3764, 0.9564], ["O", "2i", 0.244, 0.4859, 0.5742], ["O", "2i", 0.2614, 0.5232, 0.2235], ["O", "2i", 0.3652, 0.735, 0.9165], ["O", "2i", 0.4014, 0.8006, 0.4665], ["O", "2i", 0.4352, 0.8644, 0.2043]], "relaxed_in": "r²SCAN", "starting_structure": "a calculated one from the Materials Project", "slab": {"atoms": 138, "thickness_A": 10.9, "surface_cell": {"a": 10.04, "b": 15.2, "gamma": 74.1}}}, "values": {"surface_energy_J_per_m2": 0.77, "work_function_eV": null, "tensile_surface_stress_averaged_over_directions_N_per_m": 1.5, "outer_atoms_move_out_from_slab_middle_A": {"Cu": -0.07}, "moment_within_spheres_of_topmost_atoms_μB": {"V": {"least": 0, "greatest": 0.68}}, "their_moment_within_spheres_in_the_crystal_μB": {"V": {"least": 0.08, "greatest": 0.4}}}, "ground_state": {"method": "r²SCAN", "program": "dft", "energy_above_hull_meV_per_atom": 0, "magnetic_order": "ferrimagnetic", "kind_of_order_is_decided_in_this_method": false}, "notes_on_the_results": {"notes": ["The crystal has next to no gap, but the slab has one of 0.32 eV, and its Fermi level is taken at the middle of that. So its levels are unreliable, and aren't given as values.", "Relaxing moves O atoms by up to 1.2 Å, so the values are of a face that has rearranged, and may no longer end as it was cut.", "In r²SCAN+U (U = 1 eV on V) the crystal is a metal. Here it's relaxed and cut without the U, which our slabs keep only for closed shells, or for magnets with a clear gap. The slab's d or f electrons may still have settled in other orbitals than the crystal's, which isn't checked directly.", "Another cut of this face, which the learned potential puts about as low or lower, wasn't calculated to the end or failed a check.", "The remaining notes are on the crystal's structure and ground state.", "The magnetic order is undecided, since the lowest states are too close to rank with confidence.", "In its magnetic order, a distortion shifts atoms by up to 0.10 Å, which is averaged out in the structure that is given."]}, "run_times": {"this_property": ["The learned potential PET-OMat, first guess at the structure, which DFT may not use (46 atoms): 18 s on 4 vCPUs (AMD EPYC).", "The learned potential PET-OMat, screening and relaxations of candidate slabs, 5 runs: from 9 s (at most 96 atoms) to 18 min (at most 156 atoms, 5 faces) on 16 vCPUs (AMD EPYC), summing to 37 min.", "r²SCAN relaxation in a fixed cell, 5 runs (spin-polarised, cell with vacuum): from 8.6 min (138 atoms, 20 k-points, 7 steps) to 21 min (92 atoms, 30 k-points, 13 steps) on 16 vCPUs (AMD EPYC), summing to 67 min.", "r²SCAN single point, 8 runs (spin-polarised): from 4.8 min (46 atoms, 390 k-points) to 18 min (92 atoms, 60 k-points, cell with vacuum) on 16 vCPUs (AMD EPYC), summing to 71 min.", "r²SCAN single point with band energies (138 atoms, 24 k-points, bands at 14 k-points, spin-polarised, cell with vacuum): 12 min on 16 vCPUs (AMD EPYC).", "Together these used 50 vCPU-hours.", "These runs were for 5 cuts of its faces together."]}}